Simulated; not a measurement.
{"formula": "Tb2NiMnO6", "space_group": "P2_1/c", "property": "lattice thermal conductivity", "of": {"temperature_K": 300}, "method": {"name": "the phonons' Boltzmann equation with three-phonon, four-phonon and isotope scattering but none by spins, and wave-like tunnelling between branches, on forces from r²SCAN+U", "program": "Our DFT code, phono3py 4.13 and FourPhonon 1.3, with our own scripts for the force constants", "known_error": "In our test of r²SCAN near 300 K on 44 crystals that are bonded in three dimensions, it lay typically 13% above single crystals' measured values and 50% above polycrystals', and one in ten was off by a factor of 2. None of those was a metal or a magnet, or held hydrogen."}, "notes": ["The crystal is taken as perfectly ordered, and any mixing of its elements on one kind of site, as in a solid solution, would usually lower the conductivity, and greatly if their masses differ widely.", "The conductivity is a mean over directions, for the perfect lattice as it is at 0 K, whether or not that survives to this temperature.", "The force constants were fitted to the forces in 70 randomly displaced supercells, with Born charges found by perturbation theory in our DFT code with PBEsol+U, on the crystal as relaxed in that, with a U of 3.9 eV on Mn and 6.2 eV on Ni.", "The forces are those of the ferromagnetic state that was calculated, at 0 K. Heat that the spins carry is left out, and so is their scattering of phonons. That scattering would lower the lattice's part, above all where the spins are disordered. In our test at 300 K, MnF₂, MnO and MnTe, and NiO and Fe₂O₃ with a U, came out at 0.7 to 1.4 times their measured conductivities, but Cr₂O₃ at 3.4 times.", "The strongest bonds set the cubic forces' share, which says little of a loosely held atom.", "The carriers' medians are weighted by the heat that each mode carries, and that of the free path needn't be the product of the other two. These medians follow whichever modes still carry the heat, so more scattering can raise them.", "Branches are counted from the lowest at each wavevector.", "The phonons' mesh has 315 wavevectors, and a listed mode's share of the heat is that of all its equivalent wavevectors together. The modes nearest Γ also stand for the longer waves that the mesh misses, so their shares, and those of the lowest frequencies, depend on the mesh.", "Tunnelling between branches is in the conductivity, and is left out of the shares of the heat and of the medians.", "The 4f levels of Tb, which scatter phonons and hold heat in a real crystal, are left out.", "The heat capacity and the diffusivity too are the vibrations' alone.", "Wavevectors q are in the reciprocal axes of the conventional cell.", "Our tests of these vibrations against measurement had no crystal with a partly filled 4f shell in the core.", "The remaining notes are on the crystal's structure and ground state.", "Tb is calculated as trivalent, with its 4f electrons held in the core, so their moment and levels are left out. Its PAW file is pslibrary's, regenerated with an added f projector that was set by agreement with VASP.", "Tb's filled 4f level can really lie above the anions' bands, and narrow the gap greatly.", "In our tests on oxides, the gap in r²SCAN with a U missed measured ones by 0.5 eV on average, and was about as often too wide as too narrow.", "r²SCAN+U can choose the wrong magnetic order, or give one to a crystal that really has none."], "values": {"conductivity_W_per_m_K": 7.3, "conductivity_by_axis_W_per_m_K": {"a": 7.1, "b": 6.9, "c": 7.5}, "principal_conductivities_W_per_m_K": [6.9, 7.0, 8.1], "isotopically_pure_conductivity_W_per_m_K": 7.3, "conductivity_in_100_nm_grains_W_per_m_K": 4.4, "conductivity_by_axis_within_one_100_nm_grain_W_per_m_K": {"a": 4.2, "b": 4.2, "c": 4.4}, "frequency_below_which_heat_is_carried_in_100_nm_grains_cm-1": {"50%": 75, "90%": 245}, "percent_of_heat_by_the_lowest_three_branches_in_100_nm_grains": 65, "lattice_thermal_diffusivity_mm2_per_s": 2.5, "isochoric_heat_capacity_MJ_per_m3_K": 2.95, "heat_carriers": {"median_free_path_nm": 70, "median_speed_km_per_s": 3.1, "median_lifetime_ps": 19, "percent_of_heat_capacity_that_carries_half_the_heat": 0.48}, "frequency_below_which_heat_is_carried_cm-1": {"50%": 59, "90%": 191}, "percent_of_heat_by_frequency_cm-1": {"0 to 50": 34, "50 to 100": 49, "100 to 150": 6, "150 to 200": 2, "200 to 250": 3, "250 to 300": 2, "over 300": 4}, "percent_of_heat_by_branch": {"1": 25, "2": 26, "3": 28, "4": 4, "5": 2, "6": 1, "7 to 60": 15}, "modes_that_carry_the_most_heat": [{"branch": 3, "at": "q = (1/9, 0, 0)", "equivalent_wavevectors": 2, "frequency_cm-1": 53, "speed_km_per_s": 5.8, "lifetime_ps": 44, "percent_of_heat": 4.6}, {"branch": 3, "at": "q = (1/9, 0, −1/5)", "equivalent_wavevectors": 2, "frequency_cm-1": 49, "speed_km_per_s": 5.7, "lifetime_ps": 43, "percent_of_heat": 4.1}, {"branch": 3, "at": "q = (0, 1/7, 1/5)", "equivalent_wavevectors": 4, "frequency_cm-1": 76, "speed_km_per_s": 5.3, "lifetime_ps": 22, "percent_of_heat": 3.5}, {"branch": 3, "at": "q = (0, 1/7, 0)", "equivalent_wavevectors": 2, "frequency_cm-1": 49, "speed_km_per_s": 5.4, "lifetime_ps": 31, "percent_of_heat": 3.1}, {"branch": 3, "at": "q = (1/9, 1/7, 0)", "equivalent_wavevectors": 4, "frequency_cm-1": 74, "speed_km_per_s": 5.4, "lifetime_ps": 18, "percent_of_heat": 2.9}, {"branch": 3, "at": "q = (0, 0, 1/5)", "equivalent_wavevectors": 2, "frequency_cm-1": 55, "speed_km_per_s": 5.8, "lifetime_ps": 27, "percent_of_heat": 2.8}, {"branch": 3, "at": "q = (1/9, 1/7, −1/5)", "equivalent_wavevectors": 4, "frequency_cm-1": 72, "speed_km_per_s": 5.5, "lifetime_ps": 17, "percent_of_heat": 2.8}, {"branch": 2, "at": "q = (0, 1/7, 0)", "equivalent_wavevectors": 2, "frequency_cm-1": 32, "speed_km_per_s": 3.6, "lifetime_ps": 54, "percent_of_heat": 2.5}], "heat_capacity_weighted_anharmonic_linewidth_percent_of_frequency": 1.7, "cubic_forces_at_classical_thermal_displacements_percent_of_harmonic": 14, "four_phonon_percent_of_heat_carrying_phonons_scattering": 6, "tunnelling_percent_of_conductivity": 5}, "structure": {"cell": {"a": 5.236, "b": 5.545, "c": 9.125, "beta": 124.62}, "sites": [["Tb", "4e", 0.2307, 0.0696, 0.7491], ["Ni", "2a", 0, 0, 0], ["Mn", "2d", 0.5, 0, 0.5], ["O", "4e", 0.1543, 0.1887, 0.4501], ["O", "4e", 0.2613, 0.7093, 0.4458], ["O", "4e", 0.3601, 0.0318, 0.2581]], "relaxed_in": "r²SCAN+U (U = 2.4 eV on Ni and 1.7 eV on Mn)", "starting_structure": "a calculated one from the Materials Project"}, "ground_state": {"method": "r²SCAN+U", "program": "our DFT code", "energy_above_hull_meV_per_atom": 0, "magnetic_order_without_4f_moments": "ferromagnetic"}, "notes_on_the_results": {"notes": ["The direction of the lowest principal value lies along b.", "The conductivity would be 6% higher without four-phonon scattering, and unchanged in the relaxation-time approximation.", "Our own correction for the longest sound waves, which phono3py's mesh samples poorly, gives 18% of the conductivity.", "The grains' walls are taken to scatter every phonon. The conductivity in grains includes 0.36 W/(m K) of tunnelling, which was calculated again with the walls' scattering added to the modes' widths. The values by axis within one grain include tunnelling.", "Tunnelling isn't calculated again for the mean values without four-phonon scattering and with one isotope of each element, but is held at 0.36 W/(m K).", "By the fitted force constants, the lowest optical mode at Γ is 90 cm⁻¹, with 86% of its kinetic energy on Tb; and the lowest mode of the waves that double the cell, at q = (0, 0, 1/2), is 67 cm⁻¹, moving the atoms mostly along a, with 70% of its kinetic energy on Tb and 15% on O. A mode can be low because its atoms are heavy, so these shares needn't show which atom is held most loosely.", "A separate calculation of its harmonic spectrum, by frozen waves, found no imaginary mode at its own wavevectors."]}, "run_times": {"this_property": ["Drawing of randomly displaced supercells: 2 s on 4 vCPUs (AMD EPYC).", "Our DFT code, r²SCAN+U single point, 23 runs (spin-polarised): from 25 s (60 atoms, 6 k-points) to 70 s (100 atoms, 2×2×2 k-mesh) on 16 vCPUs (AMD EPYC), summing to 15 min.", "Our DFT code, r²SCAN+U single point, 3 runs (spin-polarised): from 4 s (60 atoms, 12 k-points) to 5 s (100 atoms, 6 k-points) on one H100 GPU, summing to 13 s.", "Our DFT code, r²SCAN+U single point, 48 runs (spin-polarised): from 39 s (60 atoms, 6 k-points) to 5.4 min (100 atoms, 4 k-points) on 4 vCPUs, summing to 80 min.", "Our DFT code, PBEsol+U single point, 2 runs (20 atoms, spin-polarised): 25 s (48 k-points) and 77 s (200 k-points) on 4 vCPUs (Intel Xeon 6975P-C).", "Our DFT code, PBEsol+U relaxation (20 atoms, 48 k-points, spin-polarised, 5 steps): 2.1 min on 4 vCPUs (Intel Xeon 6975P-C).", "Our DFT code, PBEsol+U single point with band energies (20 atoms, 200 k-points, bands at 116 k-points, spin-polarised): 54 s on 16 vCPUs (AMD EPYC).", "Our DFT code, PBEsol+U single point with band energies, 3 runs (20 atoms, 200 k-points, spin-polarised): from 53 s (bands at 6 k-points) to 2.3 min (bands at 10 k-points) on 4 vCPUs, summing to 4.2 min.", "Our DFT code, PBEsol+U DFPT permittivity and Born charges with their ground state (20 atoms, 72 k-points, 384-point k-mesh for the field's response in a reduced basis, spin-polarised): 6.0 min on 16 vCPUs (AMD EPYC).", "phono3py and FourPhonon, phonon Boltzmann transport with three-phonon scattering and randomly sampled four-phonon processes, after a fit of force constants to given forces (20 atoms, 315 three-phonon q-points): 4.6 min on 16 vCPUs (AMD EPYC).", "Together these used 13 vCPU-hours and 13 s of an H100."]}}